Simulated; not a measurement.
{"series": "on amorphous InGaZnO₄ with 6.9 OH per nm²: first a precursor of Si binds at O–H and loses NMe₂ as HNMe₂; and in this step the grafted group loses NMe₂ as HNMe₂ to another O–H", "what_changes": "the rest of the precursor", "about": "These values are gathered from the members' own records, and the series may have further members that aren't given here. A pair of members is compared in the methods that have both. The methods disagree on it if two put it in opposite orders, each by more than any stated margin, and it's otherwise too close to tell if one is within that margin. Signs are counted likewise. A percentage is null where the mean size is within the margin. Agreement between methods doesn't show that they're right.", "quantities": [{"quantity": "the largest rise on the whole way from the reactants to the products, any desorption included, in eV", "methods_and_checks": ["Plane-wave PAW DFT on slabs in the DFT code, with no zero-point terms. A learned potential proposed the structures, r²SCAN+rVV10 converged them, and any other method is a single point on those. This sort of step missed our check against measurements. Against 4 measured apparent activation energies, of silanes with silica's OH and of water with Al–CH₃, with zero-point terms added, r²SCAN+rVV10 was off by 0.27 eV on average (31% of their mean size), and too low in 2. On the same structures the error was 0.26 eV (30%) in HSE06-D3(BJ), 0.28 eV (33%) in rev-vdW-DF2, 0.48 eV (56%) in RPBE. Of 5 differences over 0.3 eV between those cases, r²SCAN+rVV10 had the right sign in 3, and was off by 0.45 eV (55%) on average. One reference was measured in supercritical CO₂, and one is our slope through two measured rates. No barrier of a metal precursor, or on a nitride, was checked. As a rough test of energies, one molecule's ligand exchanges in r²SCAN+rVV10 released this share of a whole cycle's measured heat, which includes the film's condensation: 72% for Al₂O₃. RPBE has no dispersion term, so can put a state that dispersion binds, as it does a large adsorbed molecule, far too high. The methods' agreement is therefore also counted without it."], "members": [{"member": "SiH(NMe₂)₃", "note": "Its own record lists a doubt. Its step draws two distant sites together, and its energies may be far lower at a closer pair. It lies at whichever site of one amorphous patch its own search chose, so a difference from another member can be that of their sites.", "r²SCAN+rVV10": 1.29, "HSE06-D3(BJ)": 1.31, "rev-vdW-DF2": 1.2, "RPBE": 1.43}, {"member": "SiMe₂(NMe₂)₂", "note": "Its own record lists a doubt. Its step draws two distant sites together, and its energies may be far lower at a closer pair. Its largest rise ends at a product far above its lowest. It lies at whichever site of one amorphous patch its own search chose, so a difference from another member can be that of their sites.", "r²SCAN+rVV10": 1.19, "HSE06-D3(BJ)": 1.25, "rev-vdW-DF2": 1.08, "RPBE": 1.48, "ωB97M-V": 1.17}], "agreement": {"margin": 0.03, "all methods but RPBE": {"on_each_member's_sign": {"agree": 2, "disagree": 0}, "on_each_pair's_order": {"agree": 1, "disagree": 0}}, "all methods": {"on_each_member's_sign": {"agree": 2, "disagree": 0}, "on_each_pair's_order": {"agree": 0, "disagree": 1}}, "HSE06-D3(BJ) against r²SCAN+rVV10": {"on_each_member's_sign": {"agree": 2, "disagree": 0}, "on_each_pair's_order": {"agree": 1, "disagree": 0}, "mean_difference": 0.04, "mean_absolute_difference_as_percent_of_the_mean_size": 3.2, "mean_absolute_difference_in_changes_between_members_as_percent_of_their_mean_size": 40.0}, "rev-vdW-DF2 against r²SCAN+rVV10": {"on_each_member's_sign": {"agree": 2, "disagree": 0}, "on_each_pair's_order": {"agree": 1, "disagree": 0}, "mean_difference": -0.1, "mean_absolute_difference_as_percent_of_the_mean_size": 8.1, "mean_absolute_difference_in_changes_between_members_as_percent_of_their_mean_size": 20.0}, "RPBE against r²SCAN+rVV10": {"on_each_member's_sign": {"agree": 2, "disagree": 0}, "on_each_pair's_order": {"agree": 0, "disagree": 1}, "mean_difference": 0.215, "mean_absolute_difference_as_percent_of_the_mean_size": 17.3, "mean_absolute_difference_in_changes_between_members_as_percent_of_their_mean_size": 150.0}}}, {"quantity": "the reaction energy, in eV", "methods_and_checks": ["Plane-wave PAW DFT on slabs in the DFT code, with no zero-point terms. A learned potential proposed the structures, r²SCAN+rVV10 converged them, and any other method is a single point on those. This sort of step missed our check against measurements. Against 4 measured apparent activation energies, of silanes with silica's OH and of water with Al–CH₃, with zero-point terms added, r²SCAN+rVV10 was off by 0.27 eV on average (31% of their mean size), and too low in 2. On the same structures the error was 0.26 eV (30%) in HSE06-D3(BJ), 0.28 eV (33%) in rev-vdW-DF2, 0.48 eV (56%) in RPBE. Of 5 differences over 0.3 eV between those cases, r²SCAN+rVV10 had the right sign in 3, and was off by 0.45 eV (55%) on average. One reference was measured in supercritical CO₂, and one is our slope through two measured rates. No barrier of a metal precursor, or on a nitride, was checked. As a rough test of energies, one molecule's ligand exchanges in r²SCAN+rVV10 released this share of a whole cycle's measured heat, which includes the film's condensation: 72% for Al₂O₃. RPBE has no dispersion term, so can put a state that dispersion binds, as it does a large adsorbed molecule, far too high. The methods' agreement is therefore also counted without it."], "members": [{"member": "SiH(NMe₂)₃", "note": "Its own record lists a doubt. Its step draws two distant sites together, and its energies may be far lower at a closer pair. It lies at whichever site of one amorphous patch its own search chose, so a difference from another member can be that of their sites.", "r²SCAN+rVV10": 0.23, "HSE06-D3(BJ)": 0.19, "rev-vdW-DF2": 0.21, "RPBE": -0.73}, {"member": "SiMe₂(NMe₂)₂", "note": "Its own record lists a doubt. Its step draws two distant sites together, and its energies may be far lower at a closer pair. Its largest rise ends at a product far above its lowest. It lies at whichever site of one amorphous patch its own search chose, so a difference from another member can be that of their sites.", "r²SCAN+rVV10": 0.2, "HSE06-D3(BJ)": 0.22, "rev-vdW-DF2": 0.25, "RPBE": -0.47, "ωB97M-V": 0.2}], "agreement": {"margin": 0.03, "all methods but RPBE": {"on_each_member's_sign": {"agree": 2, "disagree": 0}, "on_each_pair's_order": {"agree": 0, "disagree": 0, "too_close_to_tell": 1}}, "all methods": {"on_each_member's_sign": {"agree": 0, "disagree": 2}, "on_each_pair's_order": {"agree": 0, "disagree": 0, "too_close_to_tell": 1}}, "HSE06-D3(BJ) against r²SCAN+rVV10": {"on_each_member's_sign": {"agree": 2, "disagree": 0}, "on_each_pair's_order": {"agree": 0, "disagree": 0, "too_close_to_tell": 1}, "mean_difference": -0.01, "mean_absolute_difference_as_percent_of_the_mean_size": 14.0, "mean_absolute_difference_in_changes_between_members_as_percent_of_their_mean_size": null}, "rev-vdW-DF2 against r²SCAN+rVV10": {"on_each_member's_sign": {"agree": 2, "disagree": 0}, "on_each_pair's_order": {"agree": 0, "disagree": 0, "too_close_to_tell": 1}, "mean_difference": 0.015, "mean_absolute_difference_as_percent_of_the_mean_size": 16.3, "mean_absolute_difference_in_changes_between_members_as_percent_of_their_mean_size": null}, "RPBE against r²SCAN+rVV10": {"on_each_member's_sign": {"agree": 0, "disagree": 2}, "on_each_pair's_order": {"agree": 0, "disagree": 0, "too_close_to_tell": 1}, "mean_difference": -0.815, "mean_absolute_difference_as_percent_of_the_mean_size": 379.1, "mean_absolute_difference_in_changes_between_members_as_percent_of_their_mean_size": null}}}]}